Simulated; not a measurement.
{"formula": "CsRb4Zn3F12", "space_group": "Im-3m", "property": "relaxed structure and formation energy", "method": {"name": "r²SCAN", "program": "dft", "known_error": "On oxides and halides in our tests, it missed measured formation enthalpies by 0.07 eV per atom and volumes by 1% on average. Its competing phases and elements may have used any of our builds. Put on one zero, their energies agreed within 0.13 meV per atom in nine of ten, but about one magnetic run in fifty ended in another state."}, "notes": ["A learned potential took the relaxation's first steps, and DFT finished it. No distortion of lower symmetry was looked for, except any that an order of spins or orbitals brings, so the crystal may be unstable against one.", "The hull is built from a list of measured and predicted phases of these elements, in the same method. Most of those were relaxed by a learned potential and then loosely by DFT, which in a few left the potential's cell as it was.", "The states at the Fermi level are averaged over about 0.1 eV.", "A label such as F1 counts that element's sites, in the structure's order.", "The formation energy is relative to bcc Cs, bcc Rb, hcp Zn and F₂ molecules.", "Our list of phases has no other structure of this formula, so none was compared.", "Without a U, r²SCAN can turn an insulating oxide or halide with moments into a metal.", "r²SCAN can give a metal moments that are too large, or that the real one lacks, and can choose the wrong order."], "caution": "Some of these results are doubtful; see the notes after them.", "values": {"formation_energy_eV_per_atom": -2.643, "energy_above_hull_meV_per_atom": 80, "cohesive_energy_eV_per_atom": 3.58, "band_gap_eV": 0.0, "states_at_fermi_level_per_eV_per_atom": 0.12, "unenhanced_sommerfeld_coefficient_mJ_per_K2_per_mol_of_atoms": 0.29, "density_g_per_cm3": 4.41, "volume_Å3_per_atom": 16.92, "magnetic_order": "ferromagnetic", "kind_of_order_is_decided_in_this_method": false, "net_moment_μB_per_formula_unit": 1.0, "dimensions_of_bonding": 3, "is_polar": false, "nearest_neighbours_Å": {"Zn–F": 1.81, "Cs–F": 2.58, "Rb–F": 3.1}, "neighbours": {"Cs": "6 F at 2.58 Å [CsF₆ octahedron]", "Rb": "12 F (6 at 3.10 and 6 at 3.13 Å) [RbF₁₂ cuboctahedron]", "Zn": "6 F (2 at 1.81 and 4 at 2.19 Å, the nearest two 180° apart) [ZnF₆ octahedron, uneven bonds]", "F1": "2 Zn at 2.19 Å (180° apart) and 4 Rb at 3.10 Å", "F2": "1 Zn at 1.81 Å, 1 Cs at 2.58 Å and 4 Rb at 3.13 Å"}, "shortest_distances_of_other_pairs_Å": {"Cs–Rb": 3.8, "Rb–Zn": 3.8}, "lowest_mixture_of_other_formulas": [{"formula": "Rb3Zn2F7", "space_group": "I4/mmm", "share_of_atoms": 0.6, "formation_energy_eV_per_atom": -2.84, "structure_is_by_analogy": true}, {"formula": "CsRbZnF5", "space_group": "Pmmm", "share_of_atoms": 0.4, "formation_energy_eV_per_atom": -2.549, "structure_is_by_analogy": true}], "energy_above_that_mixture_meV_per_atom": 80}, "structure": {"cell": {"a": 8.78}, "sites": [["Cs", "2a", 0, 0, 0], ["Rb", "8c", 0.25, 0.25, 0.25], ["Zn", "6b", 0, 0.5, 0.5], ["F", "12d", 0.25, 0, 0.5], ["F", "12e", 0.2936, 0, 0]], "relaxed_in": "r²SCAN", "before_relaxation": {"source": "a calculated one from the Alexandria database", "space_group": "Im-3m", "cell": {"a": 8.944}, "sites": [["Cs", "2a", 0, 0, 0], ["Rb", "8c", 0.25, 0.25, 0.25], ["Zn", "6b", 0, 0.5, 0.5], ["F", "12d", 0.25, 0, 0.5], ["F", "12e", 0.2924, 0, 0]]}}, "notes_on_the_results": {"notes": ["A rougher run with slight opposed spins ended close enough in energy to parallel spins that those may not be the lowest, so the kind of order isn't decided.", "Through its 6 F, Zn shares corners with 4 Zn (Zn–F–Zn 180°). That count leaves out Cs and Rb.", "Its Fermi level lies about 0.3 eV below a gap of about 5.3 eV, with 1 hole between them for every 20 atoms. A functional without exact exchange, or a high symmetry, can spread out a carrier that the real crystal traps."]}, "run_times": {"relaxation_and_ground_state": ["The learned potential PET-MAD, first guess at the structure, which DFT may not use (20 atoms): 19 s on 4 vCPUs (Intel Xeon).", "r²SCAN single point, 6 runs (20 atoms): from 14 s (4×4×4 k-mesh, light settings) to 32 s (7×7×7 k-mesh) on 4 vCPUs (Intel Xeon), summing to 2.3 min.", "r²SCAN single point, 3 runs (spin-polarised): from 4 s (20 atoms, 7×7×7 k-mesh) to 16 s (40 atoms, 32 k-points, light settings) on 16 vCPUs, summing to 25 s.", "r²SCAN relaxation (20 atoms, 5×5×5 k-mesh, spin-polarised, 5 steps): 10 s on 16 vCPUs (Intel Xeon).", "r²SCAN single point with band energies, 2 runs (20 atoms, 7×7×7 k-mesh, spin-polarised): 14 s (bands at 16 k-points) and 22 s (bands at 47 k-points) on 16 vCPUs (Intel Xeon).", "Together these used 30 vCPU-minutes."]}}